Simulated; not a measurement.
{"formula": "PbHfS3", "space_group": "Pnma", "property": "dielectric response", "method": {"name": "r²SCAN perturbation theory, at 0 K", "program": "dft", "known_error": "In our tests of r²SCAN on salts of Pb or Bi, without spin–orbit coupling, the static permittivity was typically 17% from the measured one and up to 68% (12 crystals), and no electronic permittivity under 10 was compared with a measurement."}, "notes": ["The indices and the reflectance, at normal incidence, hold well below the gap and above the vibrations, and the polarisability is by Clausius and Mossotti's relation. A single permittivity is a mean over directions, and the single index and the reflectance follow from the mean electronic permittivity. The principal indices are listed lowest first, and the birefringence is their spread.", "Tensors have x along a and y in the plane of a and b, and a Born tensor is that of the atom at its site's listed position, with a row for each direction of the field. An element's sites are numbered in the structure's order.", "The listed frequencies are harmonic, at Γ and transverse, with each degenerate set given once. Stability away from Γ wasn't calculated."], "caution": "Some of these results are doubtful; see the notes after them.", "values": {"static_permittivity": 24.0, "electronic_permittivity": 7.6, "ionic_permittivity": 16.4, "refractive_index": 2.76, "principal_refractive_indices": [2.628, 2.739, 2.899], "birefringence": 0.272, "reflectance_below_the_gap": 0.219, "electronic_polarisability_Å3_per_formula_unit": 19.9, "static_permittivity_tensor": [[18.4, 0, 0], [0, 30.9, 0], [0, 0, 22.8]], "electronic_permittivity_tensor": [[7.5, 0, 0], [0, 8.41, 0], [0, 0, 6.9]], "born_charges_e": [{"site": "Pb", "mean": 3.22, "tensor": [[3.23, 0, -0.29], [0, 3.05, 0], [-0.61, 0, 3.37]]}, {"site": "Hf", "mean": 4.83, "tensor": [[4.62, 0, 1.27], [0, 6.6, 0], [1.21, 0, 3.28]]}, {"site": "S1", "mean": -2.82, "tensor": [[-2.58, 0, -0.39], [0, -3.21, 0], [-0.64, 0, -2.67]]}, {"site": "S2", "mean": -2.75, "tensor": [[-2.56, 0, -0.6], [0, -3.86, 0], [0.14, 0, -1.82]]}, {"site": "S3", "mean": -2.48, "tensor": [[-2.7, 0, -0.61], [0, -2.59, 0], [-0.34, 0, -2.15]]}], "infrared_active_frequencies_cm-1": [25, 32, 47, 51, 58, 87, 92, 152, 173, 175, 208, 212, 218, 241, 259, 267, 274, 277, 290, 312, 331, 333], "permittivity_that_each_adds": [0.39, 0.08, 3.21, 0.11, 0.88, 0.26, 0.32, 7.29, 0.22, 0.52, 0.01, 2.0, 0.27, 0.08, 0.17, 0.32, 0.01, 0.21, 0.06, 0.0, 0.0, 0.0], "other_optical_frequencies_cm-1": [24, 35, 38, 39, 40, 47, 51, 57, 59, 60, 61, 71, 123, 124, 155, 185, 191, 192, 196, 209, 211, 212, 231, 242, 243, 250, 250, 256, 258, 285, 298, 298, 311, 331, 332], "highest_polar_longitudinal_frequency_cm-1": 334}, "structure": {"cell": {"a": 9.181, "b": 3.765, "c": 14.055}, "sites": [["Pb", "4c", 0.0249, 0.25, 0.1734], ["Hf", "4c", 0.1644, 0.25, 0.5492], ["S", "4c", 0.0107, 0.25, 0.3961], ["S", "4c", 0.1725, 0.25, 0.9911], ["S", "4c", 0.2696, 0.25, 0.7131]], "relaxed_in": "r²SCAN", "starting_structure": "a measured one from the Crystallography Open Database"}, "ground_state": {"method": "r²SCAN", "program": "dft", "energy_above_hull_meV_per_atom": 0, "magnetic_order": "none"}, "notes_on_the_results": {"notes": ["The k-mesh may be coarse for the vibrations. It wasn't refined further, since a small error in their forces would change the static permittivity by under 4%.", "Of the 16.4 that the ions add to the mean permittivity, 7.29 comes from the vibration at 152 cm⁻¹ (kinetic energy 79% S and 17% Hf), 3.21 from that at 47 cm⁻¹ (51% Pb, 35% Hf and 14% S) and 2.00 from that at 212 cm⁻¹ (83% S and 12% Hf). The lowest vibration that adds 0.1 or more is at 25 cm⁻¹ (43% Pb, 41% Hf and 16% S), and adds 0.39. The polar vibrations' mean frequency, weighted by what each adds and taken over inverse squares, is 75 cm⁻¹.", "The lowest optical vibration's kinetic energy is 45% Pb, 38% Hf and 17% S, and the highest one's 99% S.", "The structure's symmetry forbids piezoelectricity.", "The remaining notes are on the crystal's structure and ground state.", "Spin–orbit coupling narrows the gap in r²SCAN little, if at all. In our tests on such compounds of Pb, Bi or Po, that gap was typically 20 to 30% narrower than HSE06's, which may itself be too wide."]}, "run_times": {"this_property": ["r²SCAN DFPT Γ-point phonons, permittivity and Born charges with their ground state (20 atoms, 36 k-points, further k-points of its own for the field's response): 1.7 min on 16 vCPUs (AMD EPYC)."]}}